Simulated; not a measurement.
{"formula": "C4H4Br4O4Pb3", "space_group": "Pbcn", "property": "relaxed structure and formation energy", "method": {"name": "r²SCAN+rVV10", "program": "dft", "known_error": "On molecular and organic crystals with hydrogen in our tests, none with a Hubbard U, it put 14 formation energies 0.1 eV per atom below their measured enthalpies, and made volumes 5% too small, on average. Its competing phases and elements may have used any of our builds. Put on one zero, their energies agreed within 0.13 meV per atom in nine of ten, but about one magnetic run in fifty ended in another state."}, "notes": ["A learned potential took the relaxation's first steps, and DFT finished it. No distortion of lower symmetry was looked for, except any that an order of spins or orbitals brings, so the crystal may be unstable against one.", "The values with spin–orbit coupling rest on a further run, with no atom moved. All the others leave it out. In our tests on four compounds of Pb, formation energies lay 0.12 eV per atom below measured enthalpies on average without the coupling, and 0.03 below with it.", "The hull is built from a list of measured and predicted phases of these elements, in the same method. Most of those were relaxed by a learned potential and then loosely by DFT, which in a few left the potential's cell as it was.", "Without spin–orbit coupling, which lowers free atoms of Tl, Pb, Bi and Po, the cohesive energy is too high.", "The formation energy leaves out zero-point energy, which matters with so much hydrogen.", "An organic compound can lie far above the hull and still keep, since its bonds change only over high barriers.", "The groups are judged by their atoms' distances, and leave out bonds to metals.", "A label such as Pb1 counts that element's sites, in the structure's order.", "Our list of phases has no other structure of this formula, so none was compared.", "The gap in r²SCAN+rVV10 is typically 20 to 30% too narrow, by our tests.", "With spin–orbit coupling a gap in r²SCAN+rVV10 is usually too narrow, so it needn't be nearer the real one than the gap without."], "caution": "Some of these results are doubtful; see the notes after them.", "values": {"formation_energy_eV_per_atom": -0.886, "energy_above_hull_meV_per_atom": 74, "cohesive_energy_eV_per_atom": 4.4, "band_gap_eV": 3.61, "gap_is_direct": false, "least_direct_gap_eV": 3.64, "density_g_per_cm3": 5.5, "volume_Å3_per_atom": 16.8, "magnetic_order": "none", "formation_energy_with_spin_orbit_eV_per_atom": -0.836, "band_gap_with_spin_orbit_eV": 3.02, "least_direct_gap_with_spin_orbit_eV": 3.02, "covalent_groups_of_non_metals_per_formula_unit": {"C4H4O4": 1}, "dimensions_of_bonding": 3, "is_polar": false, "nearest_neighbours_Å": {"H–C": 1.09, "C–O": 1.26, "Pb–O": 2.53, "H–Br": 2.74}, "neighbours": {"Pb1": "2 O at 2.53 Å (95° apart) and 6 Br (2 at 3.18 and 4 at 3.23 Å) [PbO₂Br₆ triangular dodecahedron]", "Pb2": "3 O (1 at 2.55, 1 at 2.58 and 1 at 2.69 Å) and 5 Br at 2.97 to 3.51 Å", "H1 and H2": "1 C at 1.09 Å", "C1": "2 H at 1.09 Å (109° apart) and 2 C at 1.50 and 1.54 Å (C–C–C 112°)", "C2": "2 O at 1.26 and 1.27 Å (120° apart) and 1 C at 1.50 Å", "O1 and O2": "1 C at 1.26 to 1.27 Å and 2 Pb at 2.53 to 2.69 Å", "Br1 and Br2": "1 H at 2.74 to 2.86 Å (bonded to another atom) and 4 Pb at 2.97 to 3.51 Å"}, "shortest_distances_of_other_pairs_Å": {"Pb–C": 2.94}, "lowest_mixture_of_other_formulas": [{"formula": "H2O", "space_group": "R-3", "share_of_atoms": 0.237, "formation_energy_eV_per_atom": -1.067, "structure_is_from": "the Materials Project"}, {"formula": "Pb2(CO3)Br2", "space_group": "P4/mbm", "share_of_atoms": 0.21, "formation_energy_eV_per_atom": -1.373, "structure_is_from": "the Materials Project"}, {"formula": "Pb(OH)Br", "space_group": "Pnma", "share_of_atoms": 0.21, "formation_energy_eV_per_atom": -1.195, "structure_is_from": "the Materials Project"}, {"formula": "C", "share_of_atoms": 0.184}, {"formula": "PbBr2", "space_group": "Pnma", "share_of_atoms": 0.158, "formation_energy_eV_per_atom": -1.055, "structure_is_from": "the Materials Project"}], "energy_above_that_mixture_meV_per_atom": 74}, "measured": ["Measured at 298 K: a = 8.219 Å, b = 14.718 Å and c = 10.734 Å (Peng et al., Chemical Science, 2017; COD 1548494). The relaxed volume is 1.7% smaller. In the measured cell, the relaxed fractional coordinates put every atom but H within 0.08 Å of its measured place, and every H within 0.19 Å. A measured place of H is often rough, above all where it was found with X-rays, which hardly see H and put it too near the atom that it is bonded to.", "The measured optical gap is 3.71 eV, at an unstated temperature, from a Tauc plot of absorption, taken here to be of the form with space group Pbcn (Sun et al., Advanced Science, 2023).", "Measured: volume 17.09 Å³/atom (298 K, diffraction)."], "structure": {"cell": {"a": 8.142, "b": 14.698, "c": 10.666}, "sites": [["Pb", "4c", 0, 0.015, 0.25], ["Pb", "8d", 0.1343, 0.2489, 0.5583], ["H", "8d", 0.0811, 0.4658, 0.3798], ["H", "8d", 0.0918, 0.4672, 0.6625], ["C", "8d", 0.0266, 0.4693, 0.1809], ["C", "8d", 0.1396, 0.3912, 0.152], ["O", "8d", 0.0838, 0.3191, 0.1044], ["O", "8d", 0.2077, 0.1014, 0.6758], ["Br", "8d", 0.1363, 0.0963, 0.989], ["Br", "8d", 0.2378, 0.3337, 0.8234]], "relaxed_in": "r²SCAN+rVV10", "before_relaxation": {"source": "a measured one from the Crystallography Open Database", "space_group": "Pbcn", "cell": {"a": 8.219, "b": 14.718, "c": 10.734}, "sites": [["Pb", "4c", 0, 0.0156, 0.25], ["Pb", "8d", 0.142, 0.2464, 0.5566], ["H", "8d", 0.0724, 0.461, 0.3703], ["H", "8d", 0.0735, 0.4739, 0.6597], ["C", "8d", 0.024, 0.4682, 0.1805], ["C", "8d", 0.141, 0.3941, 0.152], ["O", "8d", 0.0834, 0.3212, 0.0976], ["O", "8d", 0.2126, 0.099, 0.6781], ["Br", "8d", 0.1325, 0.0977, 0.9887], ["Br", "8d", 0.2422, 0.3328, 0.8205]]}}, "notes_on_the_results": {"notes": ["Through its 2 O and 6 Br, Pb1 shares edges with 8 Pb, and corners with 4 Pb. Through its 3 O and 5 Br, Pb2 shares faces with 2 Pb, edges with 4 Pb, and corners with 4 Pb. That count leaves out C.", "The formation energy is relative to fcc Pb, H₂ molecules, graphite, O₂ molecules and solid Br₂.", "The relaxed crystal is itself among the listed phases, and the Materials Project or the COD lists a sample in its space group.", "No moments survive from a start with parallel spins.", "The band gap is indirect, from a point near k = (0.2, 0, 0.04) to a point near k = (0.44, 0.44, 0.22). At their nearest, the two edges' k-points lie 0.29 Å⁻¹ apart. The least direct gap lies at a point near k = (0.16, 0, 0.01). Here k is in the reciprocal axes of the conventional cell.", "Its band edges weren't searched for again with spin–orbit coupling, so its gap with that may be too wide."]}, "run_times": {"relaxation_and_ground_state": ["The learned potential PET-MAD, first guess at the structure, which DFT may not use (76 atoms): 22 s on 4 vCPUs (AMD EPYC).", "r²SCAN+rVV10 single point, 2 runs (76 atoms, 8 k-points): 14 s and 21 s (spin-polarised) on 16 vCPUs (AMD EPYC).", "r²SCAN+rVV10 relaxation, 2 runs (76 atoms): 26 s (36 k-points, 2 steps) and 57 s (8 k-points, 12 steps) on 16 vCPUs (AMD EPYC).", "r²SCAN+rVV10 single point with band energies, 4 runs (76 atoms, 12 k-points): from 27 s (bands at 14 k-points) to 64 s (bands at 66 k-points) on 16 vCPUs (AMD EPYC), summing to 3.4 min.", "r²SCAN+rVV10+SOC single point with band energies (76 atoms, 8 k-points, bands at 14 k-points): 93 s on 16 vCPUs (AMD EPYC).", "Together these used 1.9 vCPU-hours."]}}